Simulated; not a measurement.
{"formula": "RbSrCl3", "space_group": "Pnma", "property": "Seebeck coefficient against doping and temperature", "of": {"carriers": "holes"}, "method": {"name": "Boltzmann equation at a constant relaxation time, on r²SCAN's bands with spin–orbit coupling and without rVV10", "program": "The DFT code and BoltzTraP2 26.3.1", "known_error": "In our only tests with gaps over 1 eV in r²SCAN, on three oxides and TiCoSb, whose gaps reach 2.2 eV, it fell short of all 14 measured coefficients, typically by a third. Our checks add no k-points between the lines that a note describes, so a value can occasionally be off by several times what they show, above all where many bands cross near an edge, as in a supercell."}, "notes": ["Each mass is that of one parabolic band with as many holes and the same conductivity or Seebeck coefficient.", "The values without an axis are for grains of all orientations side by side.", "While one sign of carrier conducts, the coefficient depends on how the relaxation time changes with energy, and not on its length. The second set of values has scattering in proportion to the density of states, which in doped crystals missed measurements by more, nearly always falling short, and sometimes had the wrong sign.", "Doping only moves the Fermi level in the static crystal's bands, which is crude at 10²¹ per cm³. Phonon drag and polarons are left out, and whether the crystal can be so doped or so heated isn't calculated.", "The remaining notes are on the crystal's structure and ground state.", "The gap of a halide in r²SCAN+rVV10 is typically 25 to 35% too narrow, by our tests."], "caution": "Some of these results are doubtful; see the notes after them.", "values": {"net_doping_per_cm3": [1e+18, 1e+19, 1e+20, 1e+21], "seebeck_coefficient_microvolt_per_K": {"300 K": [742, 544, 349, 175], "600 K": [860, 662, 464, 271], "900 K": [920, 721, 523, 327]}, "seebeck_coefficient_with_scattering_by_density_of_states_microvolt_per_K": {"300 K": [630, 432, 236, 56], "600 K": [764, 566, 368, 178], "900 K": [852, 653, 456, 265]}, "seebeck_coefficient_by_axis_microvolt_per_K": {"a": {"300 K": [757, 559, 363, 183], "600 K": [875, 677, 479, 286], "900 K": [937, 739, 541, 345]}, "b": {"300 K": [731, 533, 340, null], "600 K": [null, null, null, null], "900 K": [null, null, null, null]}, "c": {"300 K": [748, 549, 353, 170], "600 K": [866, 668, 470, 277], "900 K": [924, 726, 528, 332]}}, "conductivity_over_relaxation_time_1e18_per_ohm_m_s": {"300 K": [0.0021, 0.021, 0.21, 1.6], "600 K": [0.00098, 0.0098, 0.097, 0.91], "900 K": [null, null, null, null]}, "conductivity_over_relaxation_time_by_axis_1e18_per_ohm_m_s": {"a": {"300 K": [0.0014, 0.014, 0.14, 1.1], "600 K": [0.00073, 0.0073, 0.073, 0.69], "900 K": [0.00061, 0.0061, 0.06, 0.59]}, "b": {"300 K": [0.0032, 0.032, 0.3, null], "600 K": [null, null, null, null], "900 K": [null, null, null, null]}, "c": {"300 K": [0.0018, 0.018, 0.17, 1.3], "600 K": [0.00084, 0.0084, 0.083, 0.78], "900 K": [0.00066, 0.0066, 0.066, 0.64]}}, "fermi_level_below_the_valence_band_top_eV": {"300 K": [-0.16, -0.1, -0.04, 0.02], "600 K": [-0.41, -0.29, -0.17, -0.05], "900 K": [-0.67, -0.49, -0.31, -0.13]}, "conductivity_mass_in_electron_masses": {"300 K": [13, 13, 14, 18], "600 K": [29, 29, 29, 31], "900 K": [null, null, null, null]}, "seebeck_mass_in_electron_masses": {"300 K": [6.8, 6.8, 7.0, 7.7], "600 K": [8.6, 8.6, 8.6, 8.7], "900 K": [9.0, 9.0, 9.0, 9.1]}, "highest_power_factor_over_relaxation_time_1e10_W_per_m_K2_s": {"300 K": 4.8, "600 K": 6.7, "900 K": null}, "doping_at_that_power_factor_per_cm3": {"300 K": 1e+21, "600 K": 1e+21, "900 K": null}, "seebeck_coefficient_at_that_power_factor_microvolt_per_K": {"300 K": 175, "600 K": 271, "900 K": null}, "gap_of_these_bands_eV": 6.13}, "structure": {"cell": {"a": 7.98, "b": 10.88, "c": 7.514}, "sites": [["Rb", "4c", 0.0733, 0.25, 0.4746], ["Sr", "4a", 0, 0, 0], ["Cl", "4c", 0.4646, 0.25, 0.6088], ["Cl", "8d", 0.1981, 0.5558, 0.6918]], "relaxed_in": "r²SCAN+rVV10", "starting_structure": "a calculated one from the Materials Cloud three-dimensional crystals database, as copied in the data set Massive Atomic Diversity"}, "ground_state": {"method": "r²SCAN+rVV10", "program": "dft", "energy_above_hull_meV_per_atom": 33, "magnetic_order": "none"}, "notes_on_the_results": {"notes": ["The holes are so heavy that they may hop rather than move in bands, which the calculation assumes.", "The bands have a gap of 6.13 eV, against a gap of 6.16 eV without spin–orbit coupling. Without spin–orbit coupling the ground state has a narrower gap, of 6.05 eV, but these bands' own was kept.", "Within 0.3 eV of their top, the valence bands have maxima at Γ (one valley), at Γ (one valley, 0.03 eV lower), at the zone-boundary point k = (0, 0.5, 0.5) (one valley, 0.06 eV lower), at the zone-boundary point k = (0.5, 0.5, 0) (one valley, shared by 2 bands, 0.08 eV lower) and further off at other points. Here k is in the reciprocal axes of the conventional cell. Valleys with a barrier of under 15 meV between them count as one. Where two bands cross, the interpolation can make the crossing look like a valley.", "The sums count the calculated bands' states within 1.2 eV of the band edges, with BoltzTraP2's limit on the Fermi function's argument (fd._FD_XMAX) set to 60. For the second set, our script finds the mean squared velocity at each energy in bins of 0.005 meV, on up to eight randomly shifted k-meshes.", "BoltzTraP2 interpolated the bands from 205 k-points that symmetry leaves distinct, and misses further points near the edges by about 1 meV. The crystal's lattice planes lie up to 10.9 Å apart, so each k-point near a band edge was put on a line of 12 across the zone, at right angles to those planes. As a check, the sums were repeated with lines of half as many, and with a Fourier series that is smoother from one line to the next, each time with other random shifts. That changes the given tables of Seebeck coefficients and conductivities by 5% or less, with a coefficient's size taken as at least 86 μV/K and at most 500. Any that it changes by over 5%, or doesn't give, is null, as is an axis's coefficient wherever its conductivity is. So is any mass or power factor that rests on one, or itself changes by over 10%, or whose best doping isn't settled.", "The highest power factor is sought among the dopings of 10¹⁷ to 10²¹ per cm³ that give the coefficient the carriers' own sign, and leave the Fermi level within 0.5 eV of the gap. At 300 and 600 K it is still rising at one of those limits."]}, "run_times": {"this_property": ["r²SCAN single point (20 atoms, 3×3×3 k-mesh): 15 s on 4 vCPUs (AMD EPYC).", "r²SCAN single point (20 atoms, 72 k-points): 7 s on 16 vCPUs (AMD EPYC).", "r²SCAN single point with band energies (20 atoms, 3×3×3 k-mesh, bands at 54 k-points): 14 s on 16 vCPUs (AMD EPYC).", "r²SCAN single point with band energies (20 atoms, 3×3×3 k-mesh, bands at 9 k-points): 17 s on 4 vCPUs (AMD EPYC).", "r²SCAN+SOC single point with band energies, 3 runs (20 atoms, 3×3×3 k-mesh): from 38 s (bands at 20 k-points) to 93 s (bands at 25 k-points) on 16 vCPUs (Intel Xeon), summing to 3.6 min.", "r²SCAN+SOC single point with band energies (20 atoms, 3×3×3 k-mesh, bands at 141 k-points): 5.0 min on 16 vCPUs (Intel Xeon).", "BoltzTraP2, band interpolation and Boltzmann transport, 3 runs (20 atoms, 40 bands): from 30 s (205 irreducible k-points) to 33 s (143 irreducible k-points) on 4 vCPUs (AMD EPYC), summing to 94 s.", "BoltzTraP2, band interpolation and search for valleys (20 atoms, 40 bands, 70 irreducible k-points): 3 s on 4 vCPUs (AMD EPYC).", "Together these used 2.5 vCPU-hours."]}}